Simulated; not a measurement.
{"formula": "La3Y2NbN6", "space_group": "C2/m", "property": "Bader charges", "method": {"name": "r²SCAN, with Bader's analysis of the density", "program": "our DFT code", "known_error": "In our tests on over 100 crystals, our DFT code's and VASP's mean charges of an element differed by 0.01 e in the median, and by about 0.3 e at most, in perchlorates, where our DFT code's match a calculation with all the electrons."}, "notes": ["A Bader charge is not an oxidation state: in a salt it's usually smaller, and in an alloy it also counts how the atoms share the space.", "Our own script averages the atoms' charges, and gives any maximum of the density on a bond between two like atoms of a non-metal or metalloid to those atoms.", "Electrons between the atoms, as in an electride, count as an atom's unless the density has a maximum there."], "values": {"mean_charges_e": {"La": 1.6, "Y": 1.93, "Nb": 2.26, "N": -1.82}, "mean_basin_volumes_Å3": {"La": 19.3, "Y": 13.2, "Nb": 11.3, "N": 14.7}}, "structure": {"cell": {"a": 6.019, "b": 10.417, "c": 6.182, "beta": 108.83}, "sites": [["La", "2a", 0, 0, 0], ["La", "4g", 0, 0.3333, 0], ["Y", "4h", 0, 0.1668, 0.5], ["Nb", "2d", 0, 0.5, 0.5], ["N", "4i", 0.2661, 0, 0.7193], ["N", "8j", 0.2236, 0.3475, 0.7126]], "relaxed_in": "r²SCAN", "starting_structure": "a calculated one from the Alexandria database"}, "ground_state": {"method": "r²SCAN", "program": "our DFT code", "energy_above_hull_meV_per_atom": 62, "magnetic_order": "none"}, "run_times": {"this_property": ["Our DFT code, r²SCAN single point with Bader charges (12 atoms, 8×8×8 k-mesh): 13 s on 16 vCPUs (AMD EPYC)."]}}